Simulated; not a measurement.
{"formula": "LaYO3", "space_group": "Pnma", "property": "a calculation that gave no result", "of": {"calculation": "a search for hops in a learned potential", "settings": {"ion": "La", "by": "interstitial"}}, "method": {"name": "a search for hops in a learned potential, for the crystal as relaxed in r²SCAN", "program": "UPET 0.3.1, and the DFT code"}, "notes": ["The remaining notes are on the crystal's structure and ground state.", "The gap in r²SCAN is typically 20 to 30% too narrow, by our tests."], "structure": {"cell": {"a": 6.089, "b": 8.526, "c": 5.884}, "sites": [["La", "4c", 0.049, 0.25, 0.4843], ["Y", "4a", 0, 0, 0], ["O", "4c", 0.4405, 0.25, 0.6296], ["O", "8d", 0.1937, 0.569, 0.692]], "relaxed_in": "r²SCAN", "starting_structure": "a calculated one from the Materials Project"}, "ground_state": {"method": "r²SCAN", "program": "dft", "energy_above_hull_meV_per_atom": 16, "magnetic_order": "none"}, "notes_on_the_results": {"notes": ["No barrier is given for interstitial La, since the search in the learned potential failed to reach the saddle of a hop that may decide the barrier, and a second search, in PET-OMat, gave no sound path either. So DFT had no sound path to calculate. The search ran in the learned potential PET-MAD, in a supercell of 80 atoms that repeats every 11.8 Å, with the crystal's lattice held. The interstitial and its saddles were then relaxed again in a cell of 320 atoms (16.9 Å), whose energies are given. The potential has no notion of charge. The interstitial can rest in several forms. Form A is at (0.22, 0.14, 0.95), with 5 O at 2.23 to 2.52 Å, 1 more O at 2.89 Å and 3 Y at 3.02 to 3.39 Å (2 atoms of O and Y have moved up to 1.2 Å). Form B, which is 0.37 eV higher, is a pair of La atoms 2.81 Å apart that share one La site (1 atom of O has moved 1.0 Å). Form C, which is 0.37 eV higher, is at (0.14, 0.61, 0.48), with 7 O at 2.28 to 2.66 Å and 3 Y at 2.99 to 3.38 Å (1 atom of O has moved 1.0 Å). Form D, which is 0.24 eV higher, is at (0.22, 0.25, 0.89), with 6 O at 2.24 to 2.60 Å and 2 Y at 3.00 Å. Energies are counted from the interstitial's lowest form. The interstitial's lowest hops are one from form D to form B, in which 2 atoms move together, by 1.52 and 1.24 Å, with its saddle at 0.22 eV in the smaller cell; one from form A to form D, of 1.02 Å, at 0.25 eV; one from form A to form B, in which 2 atoms move together, by 2.26 and 1.24 Å, at 0.37 eV; one from form D to form C, of 1.50 Å, at 0.37 eV in the smaller cell; one from form A to form B, in which 2 atoms move together, by 1.24 and 0.93 Å, at 0.43 eV (0.17 in the smaller cell). A saddle that is given only for the smaller cell couldn't be followed into the larger. Of 40 candidate hops, 19 were followed to a saddle. As the potential relaxes them, without DFT, the hops that it followed to a saddle cross the crystal along a at 0.78 eV, which is at best an upper limit. That figure doesn't count as a value. Halfway along, and roughly relaxed by the potential in the smaller cell, one hop whose saddle wasn't reached lies at 0.35 eV. The search broke down there, so that is no result. Its band had its highest image at 30.32 eV when given up, which is no result either. The search was then repeated with PET-OMat as the potential. As the potential relaxes them, without DFT, the hops that it followed to a saddle cross the crystal in all three directions at 0.83 eV, which is at best an upper limit. That figure doesn't count as a value. Halfway along, and roughly relaxed by the potential in the smaller cell, one hop whose saddle wasn't reached lies at 0.33 eV. The search broke down there, so that is no result. Its band had its highest image at 20.57 eV when given up, which is no result either. Every barrier, place, length and energy here, but the perfect crystal's, comes from structures that the learned potential relaxed and DFT didn't. Fixed settings of the search for hops, unless a run says otherwise: BFGS relaxes the defect's forms to 0.015 eV/Å or for 150 steps, whichever comes first. A band starts with 5 to 9 images between its ends, and has springs of 1 eV/Å² and the improved tangent. FIRE moves it to 0.3 eV/Å or for 25 steps, and then, with its top image climbing and looser limits for the others, to 0.04 eV/Å or for 80 steps. A band that passes a resting place is split there. A top image that hasn't settled is then moved on its own, by BFGS. A hop is given up if its ends relax to other places, if over 0.12 eV/Å is left on its top image, or if an atom jumps over 2.2 Å between images. In a larger cell BFGS relaxes each form and saddle to 0.01 eV/Å or for 110 steps, with a saddle kept from moving along its band. Any band still running 120 minutes into the search is stopped, and so is any relaxation at 180 minutes. Within one search, any second potential only recalculates the energies, with no atom moved, and its figures aren't given here."]}, "run_times": {"this_calculation": ["The learned potential PET-MAD, relaxations and nudged elastic bands for an interstitial's hops (81 atoms, at least 19 paths, minima and saddles relaxed again with 321 atoms): 1.8 h on 16 vCPUs (Intel Xeon).", "The learned potential PET-OMat, relaxations and nudged elastic bands for an interstitial's hops (81 atoms, at least 18 paths, minima and saddles relaxed again with 321 atoms): 66 min on 16 vCPUs (Intel Xeon).", "Together these used 46 vCPU-hours."]}}